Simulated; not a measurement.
{"formula": "NiPd2Zn3", "space_group": "P4/mmm", "property": "relaxed structure and formation energy", "method": {"name": "r²SCAN", "program": "dft", "known_error": "On alloys and other crystals with few anions or none in our tests, it missed measured formation enthalpies by 0.05 eV per atom and volumes by 1.5% on average. Its competing phases and elements may have used any of our builds. Put on one zero, their energies agreed within 0.13 meV per atom in nine of ten, but about one magnetic run in fifty ended in another state."}, "notes": ["A learned potential took the relaxation's first steps, and DFT finished it. No distortion of lower symmetry was looked for, except any that an order of spins or orbitals brings, so the crystal may be unstable against one.", "The hull is built from a list of measured and predicted phases of these elements, in the same method. Most of those were relaxed by a learned potential and then loosely by DFT, which in a few left the potential's cell as it was.", "In our tests the cohesive energies of 22 transition metals missed by 0.4 eV per atom on average, and a compound carries its elements' errors in proportion.", "The states at the Fermi level are averaged over about 0.1 eV.", "A label such as Zn1 counts that element's sites, in the structure's order.", "The formation energy is relative to ferromagnetic fcc Ni, fcc Pd (ferromagnetic in r²SCAN, unlike the real metal; the moments lower that metal by about 10 meV per Pd atom) and hcp Zn.", "Our list of phases has no other structure of this formula, so none was compared."], "structure": {"cell": {"a": 2.847, "c": 9.735}, "sites": [["Ni", "1a", 0, 0, 0], ["Pd", "2g", 0, 0, 0.325], ["Zn", "1d", 0.5, 0.5, 0.5], ["Zn", "2h", 0.5, 0.5, 0.1504]], "relaxed_in": "r²SCAN", "before_relaxation": {"source": "a calculated one from the Alexandria database", "space_group": "P4/mmm", "cell": {"a": 2.869, "c": 10.008}, "sites": [["Ni", "1a", 0, 0, 0], ["Pd", "2g", 0, 0, 0.3252], ["Zn", "1d", 0.5, 0.5, 0.5], ["Zn", "2h", 0.5, 0.5, 0.1517]]}}, "values": {"formation_energy_eV_per_atom": -0.466, "energy_above_hull_meV_per_atom": 16, "cohesive_energy_eV_per_atom": 3.34, "band_gap_eV": 0.0, "states_at_fermi_level_per_eV_per_atom": 0.31, "unenhanced_sommerfeld_coefficient_mJ_per_K2_per_mol_of_atoms": 0.73, "density_g_per_cm3": 9.84, "volume_Å3_per_atom": 13.15, "magnetic_order": "none", "dimensions_of_bonding": 3, "is_polar": false, "nearest_neighbours_Å": {"Ni–Zn": 2.49, "Pd–Zn": 2.63}, "neighbours": {"Ni": "8 Zn at 2.49 Å and 4 Ni at 2.85 Å", "Pd": "8 Zn (4 at 2.63 and 4 at 2.64 Å) and 4 Pd at 2.85 Å", "Zn1": "8 Pd at 2.64 Å and 4 Zn at 2.85 Å [cuboctahedron]", "Zn2": "4 Ni at 2.49 Å, 4 Pd at 2.63 Å and 5 Zn (4 at 2.85 and 1 at 2.93 Å)"}, "shortest_distances_of_other_pairs_Å": {"Ni–Pd": 3.16}, "lowest_mixture_of_other_formulas": [{"formula": "PdZn", "space_group": "P4/mmm", "share_of_atoms": 0.667, "formation_energy_eV_per_atom": -0.596, "structure_is_from": "the Materials Project"}, {"formula": "NiZn", "space_group": "P4/mmm", "share_of_atoms": 0.333, "formation_energy_eV_per_atom": -0.254, "structure_is_from": "the Materials Project"}], "energy_above_that_mixture_meV_per_atom": 16}, "notes_on_the_results": {"notes": ["The relaxed crystal is itself among the listed phases, one from Alexandria.", "Weak moments appear on a coarse mesh of k-points, but not on the finest."]}, "run_times": {"relaxation_and_ground_state": ["The learned potential PET-OMat, first guess at the structure, which DFT may not use (6 atoms): 7 s on 4 vCPUs (Intel Xeon).", "r²SCAN single point, 14 runs: from 9 s (6 atoms, 392 k-points, light settings) to 32 s (12 atoms, 216 k-points, spin-polarised, light settings) on 4 vCPUs (AMD EPYC), summing to 4.1 min.", "r²SCAN relaxation, 4 runs (6 atoms): from 12 s (486 k-points, spin-polarised, 7 steps) to 20 s (1,152 k-points, spin-polarised, 8 steps) on 16 vCPUs (AMD EPYC), summing to 66 s.", "r²SCAN single point with band energies (6 atoms, 588 k-points, bands at 256 k-points): 20 s on 4 vCPUs (AMD EPYC).", "Together these used 36 vCPU-minutes."]}}